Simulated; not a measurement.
{"series": "Al through openings in monolayer h-BN", "what_changes": "the opening", "about": "These values are gathered from the members' own records, and the series may have further members that aren't given here. A pair of members is compared in the methods that have both. The methods disagree on it if two put it in opposite orders, each by more than any stated margin, and it's otherwise too close to tell if one is within that margin. Signs are counted likewise. A percentage is null where the mean size is within the margin. Agreement between methods doesn't show that they're right.", "quantities": [{"quantity": "the barrier for one neutral atom to pass through, from where it lands on the upper face (0 where it falls into the opening; a low one can hide a deep trap, as it leaves out the energy to get away), in eV", "methods_and_checks": ["Plane-wave PAW DFT in our DFT code, on a neutral, free-standing sheet. r²SCAN+rVV10 (in TaS₂ and NbS₂, rev-vdW-DF2) relaxed the minima and paths, which the learned potential PET-MAD-S 1.6 proposed, and the other functionals are single points at its structures. The barriers are unchecked, as we found no measured one for a metal's passage through a known opening. Against related measurements, mostly on supported sheets or bulk crystals, r²SCAN+rVV10 missed two of our marks. Taking a top under the free atom's energy plus 0.3 eV as passable, it gave 4 of 5 reported outcomes (3 of them inferred with DFT's help), but not the only one that was blocked, Au at bilayer silica. For K on graphene it gave a binding 46% (0.46 eV) stronger, and a height just over 7% lower, than those on graphite, against marks of 25% and 7%. It met our marks on 6 bond lengths in graphene's holes (1.2% off on average; 4 are EXAFS fits of N-doped carbon powders) and on adatoms' sites and magnetism (5 of 6 right, but not Co's site). The search can miss a lower path or minimum. A second one, with other random starts and twice the effort, moved 5 of 58 random cases' barriers by over 0.1 eV: one down by 0.4 eV (53%), and four up by 8 to 14%. Another learned potential led DFT to a barrier over 0.1 eV lower in 2 of 27 (by 4 to 5%), and to such a deeper minimum in 1 of 28 (by 7% of its binding). Cells about twice as large moved 10 barriers by 0.05 eV on average (1.5% of their mean, but 45% of the smallest), and their binding energies by up to 7%, though the cases that depend most on the k-mesh weren't among them. In 4 cases VASP, on the same structures, differed by up to 0.02 eV in the barrier (at most 8%) and up to 0.13 eV in the binding energy (29% of that one)."], "members": [{"member": "a 21.8° tilt boundary of pentagons and heptagons, with B–B bonds", "r²SCAN+rVV10": 3.09, "HSE06+rVV10": 3.27, "rev-vdW-DF2": 3.25, "RPBE": 3.04}, {"member": "a 21.8° tilt boundary of pentagons and heptagons, with N–N bonds", "note": "A trap lies on the path, out of which the atom has to climb about 2.4 eV in r²SCAN+rVV10, more than the barrier from above. On the way from below the atom meets a trap, out of which it has to climb about 2.6 eV in r²SCAN+rVV10, more than the barrier from that side. The highest hop stays outside the sheet, on one face, so the crossing itself is easier than the barrier.", "r²SCAN+rVV10": 0.52, "HSE06+rVV10": 0.76, "rev-vdW-DF2": 0.45, "RPBE": 0.34}, {"member": "no defect", "r²SCAN+rVV10": 5.69, "HSE06+rVV10": 6.11, "rev-vdW-DF2": 5.66, "RPBE": 5.28}, {"member": "a single B vacancy", "note": "In r²SCAN+rVV10 the opening holds the atom 10.8 eV more tightly than the perfect sheet does, so getting away costs more than passing.", "r²SCAN+rVV10": 0.33, "HSE06+rVV10": 0.28, "rev-vdW-DF2": 0.43, "RPBE": 0.55}, {"member": "a single B vacancy whose 3 rim atoms are replaced by O", "r²SCAN+rVV10": 1.32, "HSE06+rVV10": 1.46, "rev-vdW-DF2": 1.42, "RPBE": 1.34}, {"member": "a single N vacancy", "r²SCAN+rVV10": 2.49, "HSE06+rVV10": 2.64, "rev-vdW-DF2": 2.64, "RPBE": 2.67}, {"member": "a divacancy", "note": "From above the atom relaxes as far as it does from below, so no barrier was found on the way in. What holds it back is the depth of its minimum. Another drop stopped further out, at a height of 0.8 Å and 0.3 eV higher in r²SCAN+rVV10, and the hop in from there wasn't climbed. In r²SCAN+rVV10 the opening holds the atom 8.0 eV more tightly than the perfect sheet does, so getting away costs more than passing.", "r²SCAN+rVV10": 0.0}, {"member": "a four-atom hole (one B and its three neighbours)", "r²SCAN+rVV10": 1.6, "HSE06+rVV10": 1.78, "rev-vdW-DF2": 2.01, "RPBE": 2.05}, {"member": "a four-atom hole (one N and its three neighbours)", "note": "From above the atom relaxes as far as it does from below, so no barrier was found on the way in. What holds it back is the depth of its minimum. In r²SCAN+rVV10 the opening holds the atom 8.7 eV more tightly than the perfect sheet does, so getting away costs more than passing.", "r²SCAN+rVV10": 0.0}, {"member": "a four-atom hole (one N and its three neighbours) whose 6 rim atoms are replaced by O", "r²SCAN+rVV10": 0.58, "HSE06+rVV10": 0.45, "rev-vdW-DF2": 0.52, "RPBE": 0.84}, {"member": "a four-atom hole (one N and its three neighbours) whose 6 rim atoms each carry one H", "r²SCAN+rVV10": 0.97, "HSE06+rVV10": 0.99, "rev-vdW-DF2": 1.05, "RPBE": 1.13}, {"member": "a six-atom hole (one ring)", "note": "From above the atom relaxes as far as it does from below, so no barrier was found on the way in. What holds it back is the depth of its minimum. In r²SCAN+rVV10 the opening holds the atom 5.3 eV more tightly than the perfect sheet does, so getting away costs more than passing.", "r²SCAN+rVV10": 0.0}, {"member": "a six-atom hole (one ring) whose 6 rim atoms each carry one H", "r²SCAN+rVV10": 1.0, "HSE06+rVV10": 1.09, "rev-vdW-DF2": 1.04, "RPBE": 0.91}], "agreement": {"margin": 0.1, "all methods": {"on_each_member's_sign": {"agree": 10, "disagree": 0}, "on_each_pair's_order": {"agree": 40, "disagree": 2, "too_close_to_tell": 3}}, "HSE06+rVV10 against r²SCAN+rVV10": {"on_each_member's_sign": {"agree": 10, "disagree": 0}, "on_each_pair's_order": {"agree": 43, "disagree": 0, "too_close_to_tell": 2}, "mean_difference": 0.124, "mean_absolute_difference_as_percent_of_the_mean_size": 9.1, "mean_absolute_difference_in_changes_between_members_as_percent_of_their_mean_size": 10.3}, "rev-vdW-DF2 against r²SCAN+rVV10": {"on_each_member's_sign": {"agree": 10, "disagree": 0}, "on_each_pair's_order": {"agree": 41, "disagree": 0, "too_close_to_tell": 4}, "mean_difference": 0.088, "mean_absolute_difference_as_percent_of_the_mean_size": 6.8, "mean_absolute_difference_in_changes_between_members_as_percent_of_their_mean_size": 8.9}, "RPBE against r²SCAN+rVV10": {"on_each_member's_sign": {"agree": 10, "disagree": 0}, "on_each_pair's_order": {"agree": 41, "disagree": 1, "too_close_to_tell": 3}, "mean_difference": 0.056, "mean_absolute_difference_as_percent_of_the_mean_size": 11.5, "mean_absolute_difference_in_changes_between_members_as_percent_of_their_mean_size": 16.9}}}, {"quantity": "the atom's binding energy in the deepest minimum that was found at the opening with the sheet's atoms in their places, from the free atom (positive where it binds), in eV", "methods_and_checks": ["Plane-wave PAW DFT in our DFT code, on a neutral, free-standing sheet. r²SCAN+rVV10 (in TaS₂ and NbS₂, rev-vdW-DF2) relaxed the minima and paths, which the learned potential PET-MAD-S 1.6 proposed, and the other functionals are single points at its structures. The barriers are unchecked, as we found no measured one for a metal's passage through a known opening. Against related measurements, mostly on supported sheets or bulk crystals, r²SCAN+rVV10 missed two of our marks. Taking a top under the free atom's energy plus 0.3 eV as passable, it gave 4 of 5 reported outcomes (3 of them inferred with DFT's help), but not the only one that was blocked, Au at bilayer silica. For K on graphene it gave a binding 46% (0.46 eV) stronger, and a height just over 7% lower, than those on graphite, against marks of 25% and 7%. It met our marks on 6 bond lengths in graphene's holes (1.2% off on average; 4 are EXAFS fits of N-doped carbon powders) and on adatoms' sites and magnetism (5 of 6 right, but not Co's site). The search can miss a lower path or minimum. A second one, with other random starts and twice the effort, moved 5 of 58 random cases' barriers by over 0.1 eV: one down by 0.4 eV (53%), and four up by 8 to 14%. Another learned potential led DFT to a barrier over 0.1 eV lower in 2 of 27 (by 4 to 5%), and to such a deeper minimum in 1 of 28 (by 7% of its binding). Cells about twice as large moved 10 barriers by 0.05 eV on average (1.5% of their mean, but 45% of the smallest), and their binding energies by up to 7%, though the cases that depend most on the k-mesh weren't among them. In 4 cases VASP, on the same structures, differed by up to 0.02 eV in the barrier (at most 8%) and up to 0.13 eV in the binding energy (29% of that one)."], "members": [{"member": "a 21.8° tilt boundary of pentagons and heptagons, with B–B bonds", "r²SCAN+rVV10": 1.21, "HSE06+rVV10": 1.21, "rev-vdW-DF2": 1.17, "RPBE": 0.81}, {"member": "a 21.8° tilt boundary of pentagons and heptagons, with N–N bonds", "r²SCAN+rVV10": 2.58, "HSE06+rVV10": 2.21, "rev-vdW-DF2": 2.26, "RPBE": 2.13}, {"member": "no defect", "r²SCAN+rVV10": 0.3, "HSE06+rVV10": 0.32, "rev-vdW-DF2": 0.32, "RPBE": -0.04}, {"member": "a single B vacancy", "r²SCAN+rVV10": 11.13, "HSE06+rVV10": 11.38, "rev-vdW-DF2": 10.78, "RPBE": 10.17}, {"member": "a single B vacancy whose 3 rim atoms are replaced by O", "r²SCAN+rVV10": 0.51, "HSE06+rVV10": 0.44, "rev-vdW-DF2": 0.48, "RPBE": 0.0}, {"member": "a single N vacancy", "r²SCAN+rVV10": 2.31, "HSE06+rVV10": 2.39, "rev-vdW-DF2": 2.28, "RPBE": 1.92}, {"member": "a divacancy", "r²SCAN+rVV10": 8.29, "HSE06+rVV10": 8.43, "rev-vdW-DF2": 7.65, "RPBE": 7.0}, {"member": "a four-atom hole (one B and its three neighbours)", "r²SCAN+rVV10": 1.37, "HSE06+rVV10": 1.29, "rev-vdW-DF2": 1.29, "RPBE": 0.92}, {"member": "a four-atom hole (one N and its three neighbours)", "r²SCAN+rVV10": 9.0, "HSE06+rVV10": 8.86, "rev-vdW-DF2": 7.48, "RPBE": 6.81}, {"member": "a four-atom hole (one N and its three neighbours) whose 6 rim atoms are replaced by O", "r²SCAN+rVV10": 0.43, "HSE06+rVV10": 0.43, "rev-vdW-DF2": 0.43, "RPBE": 0.01}, {"member": "a four-atom hole (one N and its three neighbours) whose 6 rim atoms each carry one H", "r²SCAN+rVV10": 0.47, "HSE06+rVV10": 0.49, "rev-vdW-DF2": 0.47, "RPBE": 0.12}, {"member": "a six-atom hole (one ring)", "r²SCAN+rVV10": 5.59, "HSE06+rVV10": 5.52, "rev-vdW-DF2": 5.38, "RPBE": 4.92}, {"member": "a six-atom hole (one ring) whose 6 rim atoms each carry one H", "r²SCAN+rVV10": 0.66, "HSE06+rVV10": 0.65, "rev-vdW-DF2": 0.65, "RPBE": 0.28}], "agreement": {"margin": 0.1, "all methods": {"on_each_member's_sign": {"agree": 10, "disagree": 0, "too_close_to_tell": 3}, "on_each_pair's_order": {"agree": 70, "disagree": 2, "too_close_to_tell": 6}}, "HSE06+rVV10 against r²SCAN+rVV10": {"on_each_member's_sign": {"agree": 13, "disagree": 0}, "on_each_pair's_order": {"agree": 73, "disagree": 1, "too_close_to_tell": 4}, "mean_difference": -0.0177, "mean_absolute_difference_as_percent_of_the_mean_size": 2.9, "mean_absolute_difference_in_changes_between_members_as_percent_of_their_mean_size": 3.9}, "rev-vdW-DF2 against r²SCAN+rVV10": {"on_each_member's_sign": {"agree": 13, "disagree": 0}, "on_each_pair's_order": {"agree": 73, "disagree": 1, "too_close_to_tell": 4}, "mean_difference": -0.247, "mean_absolute_difference_as_percent_of_the_mean_size": 7.4, "mean_absolute_difference_in_changes_between_members_as_percent_of_their_mean_size": 9.5}, "RPBE against r²SCAN+rVV10": {"on_each_member's_sign": {"agree": 10, "disagree": 0, "too_close_to_tell": 3}, "on_each_pair's_order": {"agree": 72, "disagree": 1, "too_close_to_tell": 5}, "mean_difference": -0.677, "mean_absolute_difference_as_percent_of_the_mean_size": 20.1, "mean_absolute_difference_in_changes_between_members_as_percent_of_their_mean_size": 12.1}}}]}